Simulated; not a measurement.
{"formula": "AgBSe2", "space_group": "I-42d", "property": "Seebeck coefficient against doping and temperature", "of": {"carriers": "electrons"}, "method": {"name": "Boltzmann equation at a constant relaxation time, on HSE06's bands with spin–orbit coupling", "program": "The DFT code and BoltzTraP2 26.3.1", "known_error": "In our only tests with gaps over 1 eV in r²SCAN, on three oxides and TiCoSb, whose gaps reach 2.2 eV, it fell short of all 14 measured coefficients, typically by a third. Our tests had bands that were fitted to HSE06's levels at fewer k-points."}, "notes": ["Each mass is that of one parabolic band with as many electrons and the same conductivity or Seebeck coefficient.", "The values without an axis are for grains of all orientations side by side.", "While one sign of carrier conducts, the coefficient depends on how the relaxation time changes with energy, and not on its length. The second set of values has scattering in proportion to the density of states, which in doped crystals missed measurements by more, nearly always falling short, and sometimes had the wrong sign.", "Doping only moves the Fermi level in the static crystal's bands, which is crude at 10²¹ per cm³. Phonon drag and polarons are left out, and whether the crystal can be so doped or so heated isn't calculated.", "The remaining notes are on the crystal's structure and ground state.", "r²SCAN puts Cu's and Ag's filled d levels too high, so such a compound's gap is typically 0.6 to 1.1 eV too narrow, and can close."], "caution": "Some of these results are doubtful; see the notes after them.", "structure": {"cell": {"a": 5.79, "c": 9.119}, "sites": [["Ag", "4a", 0, 0, 0], ["B", "4b", 0, 0, 0.5], ["Se", "8d", 0.3302, 0.25, 0.125]], "relaxed_in": "r²SCAN", "starting_structure": "a calculated one from the Alexandria database"}, "values": {"net_doping_per_cm3": [1e+18, 1e+19, 1e+20, 1e+21], "seebeck_coefficient_microvolt_per_K": {"300 K": [-368, -184, -66, null], "600 K": [-475, -282, -123, null], "900 K": [-547, -352, -181, -109]}, "seebeck_coefficient_with_scattering_by_density_of_states_microvolt_per_K": {"300 K": [-316, -135, -36, null], "600 K": [-408, -217, -70, null], "900 K": [-466, -271, -101, 24]}, "seebeck_coefficient_by_axis_microvolt_per_K": {"a": {"300 K": [-368, -184, -66, null], "600 K": [-474, -282, -123, null], "900 K": [-548, -353, -184, -117]}, "c": {"300 K": [-370, -186, -66, null], "600 K": [-475, -283, -123, null], "900 K": [-545, -350, -177, -97]}}, "conductivity_over_relaxation_time_1e18_per_ohm_m_s": {"300 K": [0.077, 0.76, 7.7, null], "600 K": [0.076, 0.76, 7.5, null], "900 K": [0.074, 0.74, 7.2, 54]}, "conductivity_over_relaxation_time_by_axis_1e18_per_ohm_m_s": {"a": {"300 K": [0.068, 0.67, 6.7, null], "600 K": [0.067, 0.67, 6.6, null], "900 K": [0.065, 0.65, 6.3, 50]}, "c": {"300 K": [0.094, 0.94, 9.5, null], "600 K": [0.094, 0.94, 9.3, null], "900 K": [0.091, 0.91, 8.8, 61]}}, "fermi_level_above_the_conduction_band_bottom_eV": {"300 K": [-0.04, 0.03, 0.19, null], "600 K": [-0.15, -0.02, 0.17, null], "900 K": [-0.28, -0.09, 0.14, 0.48]}, "conductivity_mass_in_electron_masses": {"300 K": [0.37, 0.37, 0.37, null], "600 K": [0.37, 0.37, 0.37, null], "900 K": [0.38, 0.38, 0.39, 0.53]}, "seebeck_mass_in_electron_masses": {"300 K": [0.38, 0.39, 0.48, null], "600 K": [0.43, 0.44, 0.5, null], "900 K": [0.5, 0.51, 0.59, 1.3]}, "highest_power_factor_over_relaxation_time_1e10_W_per_m_K2_s": {"300 K": 9.1, "600 K": 35, "900 K": 64}, "doping_at_that_power_factor_per_cm3": {"300 K": 7e+20, "600 K": 8e+20, "900 K": 1e+21}, "seebeck_coefficient_at_that_power_factor_microvolt_per_K": {"300 K": -45, "600 K": -84, "900 K": -109}, "with_a_coefficient_of_at_least_100_microvolt_per_K": {"highest_power_factor_over_relaxation_time_1e10_W_per_m_K2_s": {"300 K": 3.3, "600 K": 12}, "doping_at_that_power_factor_per_cm3": {"300 K": 4e+19, "600 K": 2e+20}, "seebeck_coefficient_at_that_power_factor_microvolt_per_K": {"300 K": -100, "600 K": -101}}, "gap_of_these_bands_eV": 2.56}, "ground_state": {"method": "r²SCAN", "program": "dft", "energy_above_hull_meV_per_atom": 54, "magnetic_order": "none"}, "notes_on_the_results": {"notes": ["HSE06's levels were calculated at every k-point. A rough fit to them, from r²SCAN's bands, served only to choose the first of those k-points.", "The bands have a gap of 2.56 eV, against a gap of 2.10 eV in r²SCAN with spin–orbit coupling.", "Within 0.3 eV of their bottom, the conduction bands have minima at Γ (one valley) and at Γ (one valley, 0.10 eV higher).", "The sums count the calculated bands' states within 1.2 eV of the band edges, with BoltzTraP2's limit on the Fermi function's argument (fd._FD_XMAX) set to 60. For the second set, our script finds the mean squared velocity at each energy in bins of 0.005 meV, on up to eight randomly shifted k-meshes.", "BoltzTraP2 interpolated the bands from 201 k-points that symmetry leaves distinct, and misses further points near the edges by about 1 meV. As a check, the sums were repeated with those further points in the interpolation, with other random shifts. That changes the given tables of Seebeck coefficients and conductivities by 1% or less, with a coefficient's size taken as at least 86 μV/K and at most 500.", "A null Seebeck coefficient at one doping is where the Fermi level would lie over 0.5 eV beyond the gap, which wasn't calculated.", "The highest power factor is sought among the dopings of 10¹⁷ to 10²¹ per cm³ that give the coefficient the carriers' own sign, and leave the Fermi level within 0.5 eV of the gap. At 300, 600 and 900 K it is still rising at one of those limits. At 300 and 600 K its coefficient is under 100 μV/K in size, so the carriers' own conduction of heat would leave a poor thermoelectric."]}, "run_times": {"this_property": ["r²SCAN+SOC single point with band energies, 4 runs (8 atoms, 75 k-points): from 11 s (bands at 30 k-points) to 24 s (bands at 113 k-points) on 16 vCPUs (AMD EPYC), summing to 74 s.", "r²SCAN+SOC single point with band energies, 5 runs (8 atoms, 75 k-points): from 13 s (bands at 4 k-points) to 19 s (bands at 12 k-points) on 4 vCPUs (AMD EPYC), summing to 80 s.", "Gaussian-process model of a hybrid's correction to the bands, 5 runs: 1 to 2 s each on 4 vCPUs (AMD EPYC), summing to 9 s.", "HSE06+SOC single point with band energies, 4 runs (8 atoms, 3×3×3 k-mesh, light settings): from 50 s (bands at 13 k-points) to 85 s (bands at 18 k-points) on 16 vCPUs (AMD EPYC), summing to 4.7 min.", "HSE06+SOC single point with band energies, 2 runs (8 atoms, 3×3×3 k-mesh, bands at 127 k-points, light settings): 24 to 27 min each on 16 vCPUs (Intel Xeon).", "BoltzTraP2, band interpolation and Boltzmann transport, 2 runs (8 atoms, 14 bands): 38 s (201 irreducible k-points) and 39 s (229 irreducible k-points) on 4 vCPUs (AMD EPYC).", "BoltzTraP2, band interpolation and search for valleys (8 atoms, 14 bands, 201 irreducible k-points): 16 s on 4 vCPUs (AMD EPYC).", "Together these used 15 vCPU-hours."]}}